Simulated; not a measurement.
{"property": "binding of a point defect to a dislocation", "host": "SiC", "host_structure": "zinc-blende", "dislocation": "Lomer edge dislocation", "burgers_vector": "1/2⟨110⟩, 3.08 Å long", "line": "⟨110⟩", "glide_plane": "{001}", "core": "C core", "form": "5/7 ring (rings as seen along the line)", "defect": "interstitial Ni", "series": ["Interstitials at the Lomer edge dislocation (C core) in 3C-SiC, by defect", "Interstitial Ni at the dislocations of 3C-SiC, by dislocation"], "definition": "The defect's energy in the perfect crystal less that at its best place found at the core, each over the same cell without it, so that a positive value means attraction. The defect is defined by the atoms added and removed, and may take any shape. The main value has the Fermi level at the middle of each method's own gap, and on each side the charge that HSE06 makes stable there, among those found. The cores' own bands keep their filling.", "cell": "A periodic cell of 560 atoms, 12.3 Å long along the line, has two straight dislocations of opposite sign. Each lies 15 Å from the nearest other, and the cell was strained to cancel its mean stress, except along the line. The two cores are chemically unlike. One dislocation takes the defect.", "method": "Plane-wave PAW DFT in our DFT code, at 0 K, with no vibrations or spin–orbit coupling. Every run has a cutoff of 330 eV (the middle of its fade, and below the program's default for many elements) and Gaussian smearing of 0.01 eV. r²SCAN relaxed the structures, at its own lattice. The values in HSE06 and a dielectric-dependent r²SCAN hybrid (15.3% exact exchange, which is 1/ε∞ in r²SCAN) are single points on those. Each supercell's energy follows our DFT code's search for lower electronic states, magnetic ones included. The reference is a perfect supercell of 576 atoms with the same length along the line. Forces are under 0.02 eV/Å, at the k-point (¼, ¼, ¼). Charged cells have Kumagai and Oba's correction, with r²SCAN's static permittivity (a mean of 9.8), and the two cells are aligned by the potential at the atoms farthest from the cores. A charge counts only where our own test finds its carriers bound to the defect, and not spread through the cell or along a core. A carrier that only a hybrid's own relaxation would trap is missed.", "search": "At the core the learned potential PET-OMat made 94 relaxations, from unlike hollows and other places and from random leaps. At each charge of the main search another learned potential relaxed 74 starts. In 144 more in all, the interstitial had changed places with a near atom. DFT relaxed 16 structures: the lowest of those, and at other charges its own lowest and some with a bond opened. The perfect crystal was searched likewise, with 4 in DFT.", "known_errors": "This kind of calculation missed its small check against measurements. In Si, r²SCAN binds neutral O 44% and neutral B 90% more strongly than measured, and neutral Au 53% more weakly, though measurements average over sites. A weaker check of sites, mostly against images of nitride alloys, passed with 9 of 10: in eight cases in GaN, AlN and diamond (four from one experiment) r²SCAN puts the solute on the observed side of the core, as its size alone would, and in GaN it picks the dislocation that gathers more Al, but not the one that gathers more Mg. Binding energies in other hosts, and the charge levels, are unchecked. In 15 repeats, a cell with 1.8 times the atoms changed r²SCAN's binding by 0.025 eV (3%) on average, and by up to 0.08 eV (20%) for a charged dopant in GaAs. In 5, a longer line changed it by 0.016 eV (1%) on average. In 29 random cases, two searches from different seeds, one twice as wide and neither with exchanges of atoms, gave main values within 0.05 eV in 25. For a vacancy and an interstitial in SiC they differed by 0.6 and 0.7 eV (19 and 66%). In 6 cases the energy at some charge differed by over 0.1 eV, so the other charges and the levels are less sure. On 67 bindings in 14 semiconductors, r²SCAN in VASP differed by 0.024 eV (2%) on average, and at most by 0.18 eV (43%), for Cu in InP. That leaves out five in which VASP ended in another spin state, and those in which it gave no value. In 58 tests of r²SCAN, PBEsol and RPBE on small cells, these settings gave forces within 0.5% of those at 600 eV with the default cores.", "doubts": ["Some of these results are doubtful; see the notes after them."], "charge": {"at_the_core": 1, "in_the_perfect_crystal": 0}, "binding_energy_eV": {"r²SCAN": 1.76, "HSE06": 2.19, "dielectric-dependent r²SCAN hybrid": 2.11}, "by_charge": {"+2": {"r²SCAN at the core": "4 C + 3 Si at 2.01–2.40 Å, 0.0 μB, but not stable while the clean core is neutral, so the core itself may hold these carriers", "r²SCAN in the perfect crystal": "4 C + 6 Si at 1.93–2.32 Å, 2.0 μB, and metastable, as freeing carriers to a band gains 0.18 eV"}, "+1": {"r²SCAN at the core": "4 C + 3 Si at 2.09–2.45 Å, 1.0 μB", "r²SCAN in the perfect crystal": "4 C + 5 Si at 1.91–2.32 Å, 1.0 μB", "binding_eV": {"r²SCAN": 2.39, "HSE06": 2.6}}, "0": {"r²SCAN at the core": "2 C + 1 Si at 1.98–2.12 Å, 0.0 μB", "r²SCAN in the perfect crystal": "4 C + 6 Si at 1.98–2.26 Å, 0.0 μB", "binding_eV": {"r²SCAN": 1.82, "HSE06": 1.86}}, "−2": {"r²SCAN at the core": "leaves electrons in a band", "r²SCAN in the perfect crystal": "not calculated"}}, "charge_levels": {"about": "Transitions between the charges that count, in eV above the perfect crystal's valence edge, so with no shallow, hydrogen-like ones. HSE06 has only the charges that r²SCAN makes stable, or nearly so, in or near its gap, at the core or in the crystal. The core's are given only within the window in which the clean core stays neutral, as judged by the clean array's bands and by opening a bond to trap two carriers.", "r²SCAN": {"crystal's_gap": 1.72, "in_the_perfect_crystal": {"+1/0": 0.23}, "window": [0.34, 1.66], "at_the_core": {"+1/0": 0.8}, "binding_eV_with_the_Fermi_level_at_the_window's_ends": [2.28, 1.82]}, "HSE06": {"crystal's_gap": 2.23, "in_the_perfect_crystal": {"+1/0": 0.7}, "window": [0.34, 2.18], "at_the_core": {"+1/0": 1.44}, "binding_eV_with_the_Fermi_level_at_the_window's_ends": [2.6, 1.86]}}, "by_place": {"about": "r²SCAN's binding at each unlike place that it relaxed, with the charge 0 there and in the perfect crystal. ", "columns": ["x from the core's middle (Å)", "y", "the clean site's volume (% over the crystal's)", "nearest atoms", "binding (eV)"], "rows": [[-0.1, -1.4, 9.5, "2 C + 1 Si at 1.98–2.12 Å", 1.82], [1.1, -3.0, 13.9, "3 C + 3 Si at 1.96–2.42 Å", 1.77], [3.2, -1.1, 7.4, "4 C + 3 Si at 2.06–2.23 Å"], [0.0, -5.5, 9.2, "4 C + 6 Si at 2.02–2.42 Å", 0.97]]}, "structures_in_r²SCAN": {"about": "Of the main states. Atoms are given in Å from the guest, with z along the line, and at the core y normal to {001}. The crystal's nearest neighbours are 1.89 Å apart. An interstitial's clean site is the six nearest atoms of the clean cell. A Löwdin charge depends on its basis, and suits only a comparison of the two places.", "clean_core": {"period_ang": 3.08, "in_6.16_ang_of_line": {"rings_of_3_4_5_or_7_atoms": {"5": 4, "7": 4}, "atoms_without_their_four_usual_neighbours": {"C bonded to 1 C and 3 Si": 4}}, "shortest_and_longest_bonds_ang": {"Si–C": [1.79, 2.07], "C–C": [1.64, 1.64]}, "least_and_greatest_bond_angle_deg": [92, 129]}, "at_the_core": {"ang_from_the_core's_middle": 1.2, "side": "away from the extra half-plane (stretched)", "clean_site's_Voronoi_volume_percent_over_the_crystal's": 7.4, "electron's_potential_energy_at_the_clean_site_over_the_far_atoms'_eV": -0.63, "nearest_atoms": "4 C + 3 Si at 2.09–2.45 Å", "host_atoms_that_moved_over_0.3_bonds": 0, "Lowdin_charge_e": 0.82, "moment_added_to_the_cell_muB": 1.0, "guest's_Hirshfeld_moment_muB": 0.63, "charge_correction_eV": 0.09, "atoms": ["Ni 0.00 0.00 0.00", "C 1.90 -0.79 0.39", "C -1.90 -0.80 0.39", "Si -0.01 -2.10 0.38", "C 0.83 1.67 -1.11", "C -0.84 1.67 -1.11", "Si 2.12 0.25 -1.19", "Si -2.12 0.25 -1.19", "C 0.83 1.68 1.95", "C -0.83 1.68 1.95", "Si 2.06 0.27 1.96", "Si -2.06 0.27 1.96", "Si 1.30 2.72 0.42", "Si -1.30 2.72 0.42", "Si 0.00 -1.92 -2.67", "C 1.80 -0.87 -2.69", "C 0.00 -3.15 -1.17", "C -1.81 -0.87 -2.69"]}, "in_the_perfect_crystal": {"nearest_atoms": "4 C + 6 Si at 1.98–2.26 Å", "host_atoms_that_moved_over_0.3_bonds": 0, "Lowdin_charge_e": 0.7, "moment_added_to_the_cell_muB": 0.0, "relaxation_volume_from_the_cell's_pressure_ang3": 8.5, "atoms": ["Ni 0.00 0.00 0.00", "C -0.94 0.66 -1.62", "C -0.94 0.66 1.62", "C 1.87 0.66 0.00", "C 0.00 -1.99 0.00", "Si 0.92 1.31 -1.60", "Si 0.92 1.31 1.60", "Si -0.92 -1.31 -1.60", "Si -0.93 -1.31 1.60", "Si 1.85 -1.31 0.00", "Si -1.85 1.31 0.00"]}}, "notes_on_the_results": {"doubts": ["So whatever happens over about 5 Å from a core may owe more to the cell than to a lone dislocation."]}, "run_times": ["r²SCAN relaxation of the host alone in the dipole's cell, with a search for lower electronic states, in our DFT code (560 atoms): 261 s on 16 vCPUs (AMD EPYC).", "a search of a defect's sites and shapes, with the learned potential PET-OMat, 2 runs (560 to 576 atoms): 353 to 523 s each on 16 vCPUs (AMD EPYC, Intel Xeon).", "r²SCAN relaxation of the defect in the dipole's cell, with a search for lower electronic states, in our DFT code, 16 runs (561 atoms): 24 to 45 s each on one H100.", "relaxations with a learned potential, and not DFT, 14 runs (561 to 577 atoms): 7 to 32 s each on one shared H100.", "HSE06 single point of the defect in the dipole's cell, with a search for lower electronic states, in our DFT code, 3 runs (561 atoms): 39 to 68 s each on one H100.", "HSE06 single point of the host alone in the dipole's cell, with a search for lower electronic states, in our DFT code (560 atoms): 32 s on one H100.", "r²SCAN relaxation of carriers that the clean core traps, in the dipole's cell, with a search for lower electronic states, in our DFT code, 2 runs (560 atoms): 290 to 336 s each on 16 vCPUs (AMD EPYC).", "dielectric-dependent r²SCAN hybrid single point of the defect in the dipole's cell, with a search for lower electronic states, in our DFT code (561 atoms): 56 s on one H100.", "dielectric-dependent r²SCAN hybrid single point of the host alone in the dipole's cell, with a search for lower electronic states, in our DFT code (560 atoms): 39 s on one H200.", "r²SCAN relaxation of the host alone in the perfect supercell, with a search for lower electronic states, in our DFT code (576 atoms): 245 s on 16 vCPUs (AMD EPYC).", "r²SCAN relaxation of the defect in the perfect supercell, with a search for lower electronic states, in our DFT code, 4 runs (577 atoms): 22 to 64 s each on one H100.", "HSE06 single point of the defect in the perfect supercell, with a search for lower electronic states, in our DFT code, 3 runs (577 atoms): 41 to 115 s each on one H100.", "HSE06 single point of the host alone in the perfect supercell, with a search for lower electronic states, in our DFT code (576 atoms): 29 s on one H200.", "dielectric-dependent r²SCAN hybrid single point of the defect in the perfect supercell, with a search for lower electronic states, in our DFT code (577 atoms): 48 s on one H100.", "dielectric-dependent r²SCAN hybrid single point of the host alone in the perfect supercell, with a search for lower electronic states, in our DFT code (576 atoms): 36 s on one H200."]}